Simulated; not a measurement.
{"property": "migration barrier of a dopant or an impurity", "host": "Ru", "host_structure": "hcp", "guest": "Ge", "defect": "Ge on a site of Ru, paired with a vacancy of Ru", "definition": "The highest point of the lowest path that was found on which the guest can travel without end in at least one direction, counted from the defect's lowest form (a form is a relaxed local minimum). As for diffusion in equilibrium, the path needn't pass through that form, though a guest that starts there has to get out of it first. Only paths on which the vacancy stays within 3.8 Å of the guest's site count, so the path has any way that the vacancy needs round the guest as well as their exchange. It leaves out the energy to form the vacancy.", "method": "Plane-wave PAW DFT in our DFT code, on the host's r²SCAN lattice, with the supercell fixed and all atoms free. Forms were relaxed from many starts and joined by climbing-image elastic bands, in r²SCAN at 420 eV, in 96 sites with 2×2×2 k-points. In all it took 8 relaxations and 14 bands in r²SCAN. r²SCAN's barrier is from single points on the deciding structures, at 520 eV with 4×4×4 k-points. It has no spin polarisation. There is no zero-point, thermal, spin–orbit or added dispersion term.", "known_errors": "r²SCAN missed 10 measured activation energies of solutes in Cu and Al by 0.23 eV on average (at worst 0.56 too low). No other host was checked. The search can miss a lower form or path. A second one, with other random starts and twice the effort, moved 3 of 97 barriers by over 0.1 eV. VASP, on the same structures, came within 0.02 eV of 18 r²SCAN barriers of closed-shell defects in hosts with a gap, on average, and 0.11 at worst.", "migration_barrier_eV": {"r2SCAN": 2.04}, "r2SCAN_barrier_is_for_travel": "in all three dimensions, to within about 0.05 eV", "highest_hop_in_which_the_guest_moves": {"top_over_the_lowest_form_eV": {"r2SCAN": 0.59}, "top_over_its_own_lower_end_in_r2SCAN_as_relaxed_eV": 0.54}, "diffusion_by_thermal_vacancies": {"about": "The activation energy is the formation energy, less the binding (positive if they attract), plus the migration barrier, all in r²SCAN.", "r2SCAN_vacancy_formation_eV": 2.89, "r2SCAN_binding_of_the_lowest_pair_eV": 0.48, "r2SCAN_activation_energy_eV": 4.45}, "directions": {"about": "These are r²SCAN's as relaxed, and those by extent count from form A. Directions and planes are in the conventional cell, and stand for their equivalents, which together may span more dimensions than one path does. All but the lowest had a lighter search, and so are upper bounds.", "r2SCAN_barriers_by_extent_of_travel_eV": {"within the (0 0 1) plane": 2.06, "in all three dimensions": 2.08}}, "path": {"about": "Structures and energies here are r²SCAN's as relaxed, before the final single points, and energies count from form A. A letter stands for all of a form's copies by symmetry, and a hop may be taken either way. Up to five of the lowest forms are listed, with those on the path. Other atoms than those named may lie well off their sites.", "forms": {"A": {"r2SCAN_energy_eV": 0.0, "is": "Ge on a site of Ru, with a site of Ru empty 2.6 Å from its own. Nearest to the guest are 11 Ru at 2.62 to 2.78 Å."}, "B": {"r2SCAN_energy_eV": 0.1, "is": "Ge on a site of Ru, with a site of Ru empty 2.7 Å from its own. Nearest to the guest are 11 Ru at 2.63 to 2.82 Å."}, "C": {"r2SCAN_energy_eV": 0.43, "is": "Ge on a site of Ru, with a site of Ru empty 3.8 Å from its own. Nearest to the guest are 12 Ru at 2.64 to 2.75 Å."}}, "hops": [{"hop": 1, "between": ["A", "A"], "largest_moves": "Ru by 2.7 Å", "r2SCAN_energies_along_it_eV": [0.0, 0.42, 1.66, 2.06, 1.78, 1.04, 0.29, 0.05], "is_the_highest": true}, {"hop": 2, "between": ["A", "A"], "largest_moves": "Ge by 2.5 Å", "r2SCAN_energies_along_it_eV": [0.0, 0.17, 0.46, 0.54, 0.46, 0.18, 0.0]}], "a_sequence_of_hops_that_repeats": [1, 2], "at_the_highest_saddle": "Nearest to the guest are 11 Ru at 2.40 to 2.82 Å."}, "r2SCAN_as_relaxed_by_sites_in_the_supercell_eV": {"96": 2.06}, "structures": {"about": "The cells are the host's r²SCAN ones. The atoms are those within 4.5 Å of the guest, in Å from it, as r²SCAN relaxed them. The saddle needn't lie beside the lowest form.", "space_group": "P6_3/mmc (194)", "conventional_cell_ang": [[2.704, 0.0, 0.0], [-1.352, 2.342, 0.0], [0.0, 0.0, 4.261]], "supercell_ang": [[10.817, 0.0, 0.0], [-5.408, 9.368, 0.0], [0.0, 0.0, 12.784]], "lowest_form": ["Ge 0.00 0.00 0.00", "Ru -0.05 1.59 2.08", "Ru -1.40 -0.75 2.08", "Ru 2.65 0.01 -0.07", "Ru 1.31 -2.31 -0.07", "Ru 1.30 -0.75 -2.24", "Ru 1.32 2.37 -0.06", "Ru -1.40 -2.33 -0.06", "Ru -0.06 1.59 -2.22", "Ru -1.41 -0.75 -2.22", "Ru -2.78 0.04 -0.08", "Ru -1.43 2.39 -0.08", "Ru 2.66 1.59 2.06", "Ru -0.05 -3.10 2.06", "Ru 2.65 1.59 -2.20", "Ru -0.05 -3.09 -2.20", "Ru -2.76 1.60 2.06", "Ru -2.76 1.59 -2.21", "Ru -0.03 0.02 4.18", "Ru -0.05 0.03 -4.33"], "highest_saddle": ["Ge 0.00 0.00 0.00", "Ru 0.89 0.52 2.16", "Ru -1.29 -0.74 -2.04", "Ru 1.46 -0.71 -2.02", "Ru 0.11 1.63 -2.02", "Ru -1.27 -2.32 0.16", "Ru -2.64 0.07 0.15", "Ru -1.21 2.39 0.17", "Ru 1.47 -2.25 0.17", "Ru -1.31 -0.74 2.32", "Ru 1.48 2.39 0.18", "Ru 2.81 0.09 0.19", "Ru 0.10 -3.05 -1.98", "Ru -2.60 1.63 -1.97", "Ru 2.80 1.63 -1.96", "Ru 0.12 -3.04 2.28", "Ru -2.59 1.64 2.28", "Ru 0.10 0.06 -4.11", "Ru 2.98 1.73 2.26", "Ru 0.07 0.04 4.49", "Ru -2.61 -3.07 -1.99", "Ru -3.97 -0.71 -1.99"]}, "warnings_in_any_run_including_those_set_aside": {"cutoff_below_recommended": "The cutoff of 420 eV is below the recommended 500 eV.", "neb_end_point": "The last end point has a residual force of 0.163 eV/Å, so the barrier from this end point is underestimated."}, "run_times": ["a stretch of the search, which is many r²SCAN relaxations and elastic bands, in our DFT code, 2 runs (95 atoms): 2,496 to 6,056 s each on 16 vCPUs (AMD EPYC).", "r²SCAN single point, at the higher cutoff and on the finer mesh, in our DFT code, 5 runs (95 atoms): 269 to 347 s each on 16 vCPUs (AMD EPYC).", "r²SCAN relaxation and single point of a cell without the pair, in our DFT code, 3 runs (95 to 96 atoms): 314 to 405 s each on 16 vCPUs (AMD EPYC)."]}